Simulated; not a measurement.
{"formula": "Pt4Ge2Bi3", "space_group": "C2/m", "property": "optical response and colour of a metal", "method": {"name": "r²SCAN", "program": "dft", "known_error": "In our tests on 21 metals, its reflectance near 633 nm missed the measured one by 4 percentage points in the median, but by 19 to 28 in copper, TiN and AuAl₂, and in an earlier test by 38 in VN."}, "notes": ["The spectrum is that of independent particles, without local fields or spin–orbit coupling. The free electrons' damping isn't calculated, but taken as 0.1 eV. The transitions between bands are smeared by 0.1 eV, and their lifetimes, which would smooth peaks and dips, are left out.", "A reflectance is a flat surface's at normal incidence, and the colour is that of its mirror reflection in daylight. They and ε are means over polarisations. The film is free-standing and has that mean ε, and the sunlight is AM1.5G. The sphere is far smaller than the wavelength, and a value for a range is a mean over photon energy.", "The lowest plasmon is taken as the first energy at which ε₁ rises through zero with an ε₂ under 2, or under 5 if that zero is sharp. The strongest peak of energy loss can lie far higher. Over 8 eV ε₁ often grazes zero, so the plasmon can be many eV wide, and another zero could have counted. Its energy hasn't been tested against measurement."], "values": {"unscreened_plasma_energy_of_free_electrons_eV": 4.78, "least_unscreened_plasma_energy_over_polarisations_eV": 3.15, "polarisation_of_plasmon_and_onset": "in the direction in which the crystal conducts best", "lowest_plasmon_eV": 17.57, "interband_onset_eV": null, "reflectance_percent": {"450 nm": 58, "550 nm": 60, "633 nm": 61, "650 nm": 61}, "permittivity_at_633_nm": {"ε1": -3.9, "ε2": 27}, "interband_ε2": {"0.5 eV": 86, "0.75 eV": 57, "1 eV": 38, "1.25 eV": 37, "1.5 eV": 34, "2 eV": 26, "3 eV": 18, "5 eV": 8.0}, "plasmonic_quality_−ε1/ε2_at_633_nm": 0.15, "colour_CIELAB": {"L*": 82, "a*": 0, "b*": 2, "C*": 2}, "sunlight_absorbed_by_an_opaque_piece_percent": 36, "daylight_through_a_10_nm_film_percent": 17, "width_of_hyperbolic_range_eV": 0.0, "absorption_of_a_small_sphere_in_water_um2_per_um3": {"400 to 700 nm": 12, "700 to 1350 nm": 4.0}, "mean_interband_ε2_from_800_to_2500_nm": 47}, "structure": {"cell": {"a": 11.725, "b": 3.944, "c": 8.628, "beta": 106.07}, "sites": [["Pt", "4i", 0.0465, 0, 0.6692], ["Pt", "4i", 0.2942, 0, 0.8952], ["Ge", "4i", 0.3383, 0, 0.1968], ["Bi", "2a", 0, 0, 0], ["Bi", "4i", 0.3688, 0, 0.6124]], "relaxed_in": "r²SCAN", "starting_structure": "a calculated one from the Alexandria database"}, "ground_state": {"method": "r²SCAN", "program": "dft", "energy_above_hull_meV_per_atom": 111, "magnetic_order": "none"}, "notes_on_the_results": {"notes": ["The free electrons' plasma energy is 4.78 eV (5.9 along b, 4.9 nearly perpendicular to the bc plane and 3.2 at 6° from c). The plasmon is given for light polarised in the direction in which the crystal conducts best. With the transitions between bands, the lowest plasmon lies at 17.57 eV, where that polarisation's ε₁ rises through zero and ε₂, with the free electrons' part, is 0.87.", "For light polarised in the direction in which the crystal conducts best, the ε₂ of the transitions between bands is already over 1 at 0.3 eV, the lowest energy that is looked at, so no onset is given. A clear window, in which it stays under 1 just above the plasmon, is looked for only where the plasmon lies under 5 eV.", "At 633 nm, by axis, ε is −8.0 + 30i along b, −5.8 + 26i at 40° from a and 2.2 + 23i at 24° from c. Depending on the polarisation, the reflectance runs from 55 to 65%, a contrast of 10 points.", "The absorption of a small sphere of it in water has no strong, clear peak between 0.5 and 5 eV, but rises to 67 μm² per μm³ by 5 eV. The sphere's plasmon needs ε₁ near −3.5 and a small ε₂.", "From 1.79 eV to 2.94 eV, ε₁ is negative for one polarisation and positive for another, and that is the widest of several such stretches. But to count as hyperbolic it has to be larger in size than ε₂ in both, and no such range is 0.05 eV wide. Within that stretch it comes nearest at 2.04 eV, where ε is −8.2 + 28i along b and 2.6 + 24i at 20° from c."]}, "run_times": {"this_property": ["r²SCAN single point with independent-particle optics (9 atoms, 400 k-points, 149 bands, k·p interpolation between the k-points): 28 s on 16 vCPUs (AMD EPYC)."]}}